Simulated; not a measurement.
{"formula": "FeInNpO6", "space_group": "P4_2nm", "property": "relaxed structure and formation energy", "method": {"name": "r²SCAN+U (U = 2.5 eV on Fe)", "program": "dft", "known_error": "On oxides and halides with a U in our tests, it missed measured formation enthalpies by 0.03 eV per atom and volumes by 1% on average."}, "notes": ["A learned potential took the relaxation's first steps, and DFT finished it. No distortion of lower symmetry was looked for, except any that an order of spins or orbitals brings, so the crystal may be unstable against one.", "The values with spin–orbit coupling rest on a further run, with no atom moved and the spins started along c. All the others leave it out. With Pa to Cm we haven't tested the coupling's effect on the formation energy against measurement, and it can differ much between functionals and between programs.", "The hull is built from a list of measured and predicted phases of these elements, in the same method. Most of those were relaxed by a learned potential and then loosely by DFT, which in a few left the potential's cell as it was.", "The energies of the metals with a U, and of O₂, F₂ and Cl₂, each have a shift that is fitted to measured formation enthalpies.", "A label such as O1 counts that element's sites, in the structure's order.", "Our list of phases has no other structure of this formula, so none was compared.", "A partly filled 5f shell has several states in r²SCAN, and a calculation can end in one that is up to 0.1 eV per atom above the lowest, with another gap and another ranking of the magnetic orders.", "The moments on neptunium are the spins alone, without the orbital moment, which opposes the spin and is usually as large or larger. The real moments on neptunium, and their order, may be quite different, or they may vanish.", "Neptunium has no stable isotope, so this crystal is radioactive.", "With spin–orbit coupling a gap in r²SCAN+U is usually too narrow, so it needn't be nearer the real one than the gap without.", "r²SCAN+U can choose the wrong magnetic order, or give one to a crystal that really has none."], "structure": {"cell": {"a": 4.839, "c": 9.62}, "sites": [["Fe", "2a", 0, 0, 0], ["In", "2a", 0, 0, 0.3321], ["Np", "2a", 0, 0, 0.6654], ["O", "4c", 0.1871, 0.1871, 0.8349], ["O", "4c", 0.1971, 0.1971, 0.1575], ["O", "4c", 0.2039, 0.2039, 0.5067]], "relaxed_in": "r²SCAN+U (U = 2.5 eV on Fe)", "before_relaxation": {"source": "a calculated one from the Alexandria database", "space_group": "P4_2nm", "cell": {"a": 4.9, "c": 9.677}, "sites": [["Fe", "2a", 0, 0, 0], ["In", "2a", 0, 0, 0.3314], ["Np", "2a", 0, 0, 0.6649], ["O", "4c", 0.186, 0.186, 0.834], ["O", "4c", 0.1977, 0.1977, 0.1566], ["O", "4c", 0.2035, 0.2035, 0.5071]]}}, "values": {"formation_energy_eV_per_atom": -2.367, "energy_above_hull_meV_per_atom": 15, "band_gap_eV": 1.77, "gap_is_direct": true, "least_direct_gap_eV": 1.77, "density_g_per_cm3": 7.43, "volume_Å3_per_atom": 12.51, "magnetic_order": "ferromagnetic", "kind_of_order_is_decided_in_this_method": true, "net_moment_μB_per_formula_unit": 6.0, "formation_energy_with_spin_orbit_eV_per_atom": -2.399, "band_gap_with_spin_orbit_eV": 1.66, "dimensions_of_bonding": 3, "is_polar": true, "nearest_neighbours_Å": {"Fe–O": 2.03, "Np–O": 2.07, "In–O": 2.14}, "neighbours": {"Fe": "6 O (4 at 2.03 and 2 at 2.04 Å) [FeO₆ octahedron, angles 78 to 99°]", "In": "6 O (2 at 2.14, 2 at 2.15 and 2 at 2.18 Å) [InO₆ octahedron, angles 78 to 102°]", "Np": "6 O at 2.07 Å [NpO₆ octahedron, angles 76 to 99°]", "O1": "1 Fe at 2.04 Å, 1 Np at 2.07 Å and 1 In at 2.14 Å", "O2": "1 Fe at 2.03 Å, 1 Np at 2.07 Å and 1 In at 2.15 Å", "O3": "1 Fe at 2.03 Å, 1 Np at 2.07 Å and 1 In at 2.18 Å"}, "shortest_distances_of_other_pairs_Å": {"Fe–In": 3.19, "In–Np": 3.21, "Fe–Np": 3.22}, "lowest_mixture_of_other_formulas": [{"formula": "NpO3", "space_group": "I4/mcm", "share_of_atoms": 0.444, "formation_energy_eV_per_atom": -3.082, "structure_is_by_analogy": true}, {"formula": "Fe2O3", "space_group": "R-3c", "share_of_atoms": 0.278, "formation_energy_eV_per_atom": -1.703, "structure_is_from": "the Materials Project"}, {"formula": "In2O3", "space_group": "Ia-3", "share_of_atoms": 0.278, "formation_energy_eV_per_atom": -1.94, "structure_is_from": "the Materials Project"}], "energy_above_that_mixture_meV_per_atom": 15}, "notes_on_the_results": {"notes": ["Through its 6 O, Fe shares edges with 1 In and 1 Np, and corners with 4 In and 4 Np. Through its 6 O, In shares edges with 1 Fe and 1 Np, and corners with 4 Fe and 4 Np. Through its 6 O, Np shares edges with 1 Fe and 1 In, and corners with 4 Fe and 4 In.", "The formation energy is relative to Fe's fitted energy, tetragonal In, α-Np and O₂'s fitted energy.", "Occupations of the d shells' natural orbitals, out of 1 for each spin, with U = 2.5 eV on Fe: Fe, majority 1.00 × 2, 0.99 × 2, 0.98 and minority 0.26, 0.25, 0.09 × 2, 0.07.", "The band gap is direct, at Γ. Both edges of the gap belong to the majority spin. r²SCAN puts the filled 5f levels of neptunium too high and the empty ones too low, so the real gap may be much wider than r²SCAN's, as it was by 1.5 to 2 eV in our tests of three dioxides."]}, "run_times": {"relaxation_and_ground_state": ["The learned potential PET-OMat, first guess at the structure, which DFT may not use (18 atoms): 9 s on 4 vCPUs (AMD EPYC).", "r²SCAN+U single point, 12 runs: from 23 s (18 atoms, 75 k-points, spin-polarised) to 3.1 min (36 atoms, 32 k-points, spin-polarised, light settings) on 4 vCPUs, summing to 19 min.", "r²SCAN+U single point, 11 runs (spin-polarised): from 31 s (18 atoms, 192 k-points) to 87 s (36 atoms, 98 k-points) on 16 vCPUs, summing to 9.2 min.", "r²SCAN+U relaxation (18 atoms, 75 k-points, spin-polarised, 9 steps): 56 s on 16 vCPUs (Intel Xeon).", "r²SCAN+U single point with band energies, 2 runs (18 atoms, 196 k-points, spin-polarised): 50 s (bands at 46 k-points) and 56 s (bands at 10 k-points) on 16 vCPUs (Intel Xeon).", "r²SCAN+U single point with band energies (18 atoms, 32 k-points, bands at 17 k-points, spin-polarised): 84 s on 4 vCPUs (Intel Xeon).", "r²SCAN+U+SOC single point with band energies, 2 runs (18 atoms, 32 k-points): 1.7 min (bands at 17 k-points) and 8.9 min (with a search for the band edges over many further k-points) on 16 vCPUs (Intel Xeon).", "Together these used 7.4 vCPU-hours."]}}